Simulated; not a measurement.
{"formula": "K6H2Cl3F", "space_group": "C2/m", "property": "Bader charges", "method": {"name": "r²SCAN+rVV10, with Bader's analysis of the density", "program": "our DFT code", "known_error": "In our tests on over 100 crystals, our DFT code's and VASP's mean charges of an element differed by 0.01 e in the median, and by about 0.3 e at most, in perchlorates, where our DFT code's match a calculation with all the electrons."}, "notes": ["A Bader charge is not an oxidation state: in a salt it's usually smaller, and in an alloy it also counts how the atoms share the space.", "Our own script averages the atoms' charges, and gives any maximum of the density on a bond between two like atoms of a non-metal or metalloid to those atoms.", "The remaining notes are on the crystal's structure and ground state.", "The gap in r²SCAN+rVV10 is typically 20 to 30% too narrow, by our tests."], "values": {"mean_charges_e": {"K": 0.83, "H": -0.78, "Cl": -0.84, "F": -0.88}, "mean_basin_volumes_Å3": {"K": 21.9, "H": 21.5, "Cl": 36.6, "F": 20.8}}, "structure": {"cell": {"a": 18.163, "b": 4.146, "c": 8.345, "beta": 103.83}, "sites": [["K", "4i", 0.1561, 0, 0.5946], ["K", "4i", 0.1724, 0, 0.0693], ["K", "4i", 0.4956, 0, 0.2749], ["H", "4i", 0.3355, 0, 0.1702], ["Cl", "2a", 0, 0, 0], ["Cl", "4i", 0.3319, 0, 0.6652], ["F", "2c", 0, 0, 0.5]], "relaxed_in": "r²SCAN+rVV10", "starting_structure": "a calculated one from the Alexandria database"}, "ground_state": {"method": "r²SCAN+rVV10", "program": "our DFT code", "energy_above_hull_meV_per_atom": 26, "magnetic_order": "none"}, "run_times": {"this_property": ["Our DFT code, r²SCAN+rVV10 single point with Bader charges (12 atoms, 135 k-points): 8 s on 16 vCPUs (AMD EPYC)."]}}